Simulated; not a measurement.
{"formula": "Sm3Rh", "space_group": "Pnma", "property": "Bader charges", "method": {"name": "r²SCAN, with Bader's analysis of the density", "program": "our DFT code", "known_error": "In our tests on ten compounds of lanthanides with 4f in the core, our DFT code's charge on the lanthanide was 0.03 to 0.08 e higher than VASP's, and no other element's differed by more."}, "notes": ["Sites are numbered by element in the order of the structure's list, and are given only where an element's atoms differ by 0.05 e or more.", "A Bader charge is not an oxidation state: in a salt it's usually smaller, and in an alloy it also counts how the atoms share the space.", "Our own script averages the atoms' charges, and gives any maximum of the density on a bond between two like atoms of a non-metal or metalloid to those atoms.", "Electrons between the atoms, as in an electride, count as an atom's unless the density has a maximum there.", "The remaining notes are on the crystal's structure and ground state.", "Sm is calculated as trivalent, with its 4f electrons held in the core, so their moment and levels are left out. Its PAW file is pslibrary's, regenerated with an added f projector that was set by agreement with VASP."], "caution": "The crystal's structure or ground state is in some doubt; see the notes after the results.", "values": {"mean_charges_e": {"Sm": 0.75, "Rh": -2.25}, "charges_of_unlike_sites_e": {"Sm1": 0.8, "Sm2": 0.72}, "mean_basin_volumes_Å3": {"Sm": 27.2, "Rh": 32.2}}, "structure": {"cell": {"a": 7.224, "b": 9.826, "c": 6.421}, "sites": [["Sm", "4c", 0.0381, 0.25, 0.1435], ["Sm", "8d", 0.172, 0.0661, 0.6735], ["Rh", "4c", 0.3788, 0.25, 0.9376]], "relaxed_in": "r²SCAN", "starting_structure": "a calculated one from the Materials Project"}, "ground_state": {"method": "r²SCAN", "program": "our DFT code", "energy_above_hull_meV_per_atom": 0, "magnetic_order_without_4f_moments": "ferromagnetic", "kind_of_order_is_decided_in_this_method": false}, "notes_on_the_results": {"notes": ["The remaining notes are on the crystal's structure and ground state.", "The magnetic order is undecided, since the lowest states are too close to rank with confidence. DFT often gives a metal weak moments, outside its 4f shells, that the real one lacks, so this one's may not be real."]}, "run_times": {"this_property": ["Our DFT code, r²SCAN single point with Bader charges (16 atoms, 200 k-points, spin-polarised): 48 s on 16 vCPUs (AMD EPYC)."]}}